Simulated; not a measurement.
{"formula": "LaPt2In", "space_group": "R-3m", "property": "Bader charges", "method": {"name": "r²SCAN, with Bader's analysis of the density", "program": "our DFT code", "known_error": "In our tests on over 100 crystals, our DFT code's and VASP's mean charges of an element differed by 0.01 e in the median, and by about 0.3 e at most, in perchlorates, where our DFT code's match a calculation with all the electrons."}, "notes": ["A Bader charge is not an oxidation state: in a salt it's usually smaller, and in an alloy it also counts how the atoms share the space.", "Our own script averages the atoms' charges, and gives any maximum of the density on a bond between two like atoms of a non-metal or metalloid to those atoms.", "Electrons between the atoms, as in an electride, count as an atom's unless the density has a maximum there.", "The values leave out spin–orbit coupling."], "caution": "The crystal's structure or ground state is in some doubt; see the notes after the results.", "values": {"mean_charges_e": {"La": 1.66, "Pt": -1.15, "In": 0.64}, "mean_basin_volumes_Å3": {"La": 21.1, "Pt": 25.2, "In": 18.2}}, "structure": {"cell": {"a": 4.621, "c": 14.564}, "sites": [["La", "3a", 0, 0, 0], ["Pt", "6c", 0, 0, 0.2124], ["In", "3b", 0, 0, 0.5]], "relaxed_in": "r²SCAN", "starting_structure": "a calculated one from the Alexandria database"}, "ground_state": {"method": "r²SCAN", "program": "our DFT code", "energy_above_hull_meV_per_atom": 25, "magnetic_order": "none"}, "notes_on_the_results": {"notes": ["The remaining notes are on the crystal's structure and ground state.", "Another structure of this formula, one built by analogy with a form of LiLaPt₂, in space group Pnma, lies 24 meV per atom below the crystal."]}, "run_times": {"this_property": ["Our DFT code, r²SCAN single point with Bader charges (4 atoms, 2,700 k-points): 47 s on 4 vCPUs (Intel Xeon)."]}}